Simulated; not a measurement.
{"formula": "Al2CrCl8", "space_group": "Pca2_1", "property": "band gap and magnetic moments under pressure", "method": {"name": "r²SCAN+U+rVV10 (U = 1 eV on Cr), from cells of slightly less and more volume with the shape and atoms relaxed, at 0 K", "program": "dft", "known_error": "In our tests of r²SCAN on nine mostly stiff crystals without moments, the gap's dE/d ln V was on average 1.0 eV from the measured one and its dE/dP 7 meV per GPa, though a soft crystal's error per GPa can be many times that, and those tests say nothing of a magnet's slopes."}, "notes": ["Its molecules, chains or layers are only weakly bound to one another, so the modulus, and any slope per GPa, is rough.", "The remaining notes are on the crystal's structure and ground state.", "In our tests on five chlorides and bromides, the gap in r²SCAN with a U was up to 1.5 eV too narrow.", "r²SCAN+U+rVV10 can choose the wrong magnetic order, or give one to a crystal that really has none."], "caution": "The crystal's structure or ground state is in some doubt; see the notes after the results.", "structure": {"cell": {"a": 14.808, "b": 5.983, "c": 12.67}, "sites": [["Al", "4a", 0.0099, 0.1192, 0], ["Al", "4a", 0.2388, 0.6255, 0.1822], ["Cr", "4a", 0.1257, 0.2528, 0.591], ["Cl", "4a", 0.0071, 0.4744, 0.0006], ["Cl", "4a", 0.0066, 0.0174, 0.66], ["Cl", "4a", 0.1233, 0.9892, 0.9227], ["Cl", "4a", 0.1166, 0.018, 0.436], ["Cl", "4a", 0.1253, 0.4982, 0.2602], ["Cl", "4a", 0.1346, 0.4879, 0.746], ["Cl", "4a", 0.2452, 0.4872, 0.5224], ["Cl", "4a", 0.2422, 0.9808, 0.182]], "relaxed_in": "r²SCAN+U+rVV10 (U = 1 eV on Cr)", "starting_structure": "a calculated one from the Materials Project"}, "values": {"gap_slope_with_pressure_meV_per_GPa": -140, "gap_slope_with_log_volume_eV": 1.55, "least_direct_gap_slope_with_log_volume_eV": 1.53, "log_moment_slope_with_log_volume": 0.02, "hydrostatic_bulk_modulus_GPa": 11.1}, "ground_state": {"method": "r²SCAN+U+rVV10", "program": "dft", "energy_above_hull_meV_per_atom": 21, "band_gap_eV": 1.76, "magnetic_order": "ferromagnetic", "kind_of_order_is_decided_in_this_method": false}, "notes_on_the_results": {"notes": ["With 2% less and more volume (steps of 0.02 in ln V), and the shape and atoms relaxed, in the same magnetic order, the pressure changes by +0.24 and −0.20 GPa, which is a bulk modulus of 11.1 GPa. Each 1% of volume changes a by 0.32%, b by 0.21% and c by 0.47%.", "The r²SCAN+U+rVV10 gap changes by −32 meV when squeezed and by +30 meV when stretched, so dE/d ln V is 1.55 eV and dE/dP is −140.1 meV per GPa.", "The least direct gap changes by −31 meV when squeezed and by +30 meV when stretched, so its dE/d ln V is 1.53 eV and its dE/dP is −138.1 meV per GPa.", "The integral of the spin density's size, which is 0.39 μB per atom, changes by −0.05% when squeezed and by +0.05% when stretched, so d ln m/d ln V is 0.02. The net moment doesn't change.", "The remaining notes are on the crystal's structure and ground state.", "An estimate puts this formula's other structure higher. It rests on a stored DFT result in the DFT code's r²SCAN+U, shifted by a fit to the scale of the DFT code's r²SCAN+U+rVV10. Only the shift depends on a structure that a learned potential relaxed.", "The magnetic order is undecided, since the lowest states are too close to rank with confidence."]}, "run_times": {"this_property": ["r²SCAN+U+rVV10 relaxation in a fixed cell, 8 runs (44 atoms, 40 k-points, spin-polarised): from 63 s (1 step) to 3.0 min (5 steps) on 16 vCPUs (AMD EPYC), summing to 16 min.", "r²SCAN+U+rVV10 single point with band energies, 3 runs (44 atoms, 40 k-points, bands at 18 k-points, spin-polarised): 61 to 85 s each on 16 vCPUs (AMD EPYC), summing to 3.7 min.", "Together these used 5.3 vCPU-hours."]}}